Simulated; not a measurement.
{"formula": "C2H8AgN2O4Re", "space_group": "P-1", "property": "Bader charges", "method": {"name": "r²SCAN+rVV10, with Bader's analysis of the density", "program": "our DFT code", "known_error": "In our tests on over 100 crystals, our DFT code's and VASP's mean charges of an element differed by 0.01 e in the median, and by about 0.3 e at most, in perchlorates, where our DFT code's match a calculation with all the electrons."}, "notes": ["Sites are numbered by element in the order of the structure's list, and are given only where an element's atoms differ by 0.05 e or more.", "A Bader charge is not an oxidation state: in a salt it's usually smaller, and in an alloy it also counts how the atoms share the space.", "Our own script averages the atoms' charges, and gives any maximum of the density on a bond between two like atoms of a non-metal or metalloid to those atoms.", "The values leave out spin–orbit coupling.", "The remaining notes are on the crystal's structure and ground state.", "r²SCAN+rVV10 puts Cu's and Ag's filled d levels too high, so such a compound's gap is typically 0.6 to 1.1 eV too narrow, and can close."], "structure": {"cell": {"a": 7.34, "b": 8.043, "c": 8.049, "alpha": 117.93, "beta": 115.11, "gamma": 92.67}, "sites": [["Ag", "2i", 0.1507, 0.1018, 0.246], ["Re", "2i", 0.2422, 0.6552, 0.9974], ["C", "2i", 0.0958, 0.9758, 0.5595], ["C", "2i", 0.4747, 0.5584, 0.5889], ["O", "2i", 0.0245, 0.3664, 0.1161], ["O", "2i", 0.2695, 0.4227, 0.8795], ["O", "2i", 0.3565, 0.7664, 0.2757], ["O", "2i", 0.3636, 0.8024, 0.9464], ["N", "2i", 0.1235, 0.0242, 0.7714], ["N", "2i", 0.4618, 0.2297, 0.3292], ["H", "2i", 0.0741, 0.818, 0.4612], ["H", "2i", 0.1711, 0.1744, 0.8718], ["H", "2i", 0.2372, 0.0592, 0.5838], ["H", "2i", 0.2412, 0.9756, 0.8411], ["H", "2i", 0.3045, 0.5038, 0.5236], ["H", "2i", 0.441, 0.4608, 0.2756], ["H", "2i", 0.4475, 0.7908, 0.5485], ["H", "2i", 0.4912, 0.1542, 0.2057]], "relaxed_in": "r²SCAN+rVV10", "starting_structure": "a measured one from the Crystallography Open Database"}, "values": {"mean_charges_e": {"Ag": 0.52, "Re": 2.91, "C": 0.34, "O": -0.95, "N": -1.12, "H": 0.24}, "charges_of_unlike_sites_e": {"O1": -0.95, "O2": -0.93, "O3": -0.94, "O4": -0.99, "H1": 0.04, "H2": 0.45, "H3": 0.04, "H4": 0.44, "H5": 0.02, "H6": 0.06, "H7": 0.45, "H8": 0.44}, "mean_basin_volumes_Å3": {"Ag": 22.2, "Re": 11.6, "C": 7.4, "O": 17.2, "N": 12.2, "H": 4.5}}, "ground_state": {"method": "r²SCAN+rVV10", "program": "our DFT code", "energy_above_hull_meV_per_atom": 121, "magnetic_order": "none"}, "run_times": {"this_property": ["Our DFT code, r²SCAN+rVV10 single point with Bader charges (36 atoms, 120 k-points): 23 s on 16 vCPUs (AMD EPYC)."]}}